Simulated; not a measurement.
{"material": "amorphous In₈₈Sn₇Si₅ oxide", "family": "amorphous oxide semiconductors", "design": {"base": "In", "second": "Si", "second_percent": 5, "third": "Sn", "third_percent": 7, "fourth": null, "fourth_percent": 0}, "nominal_atomic_percent": {"In": 34.38, "O": 60.94, "Si": 1.95, "Sn": 2.73}, "method": "One cell of this glass, which learned potentials quenched from the melt and DFT then relaxed. One cell's values scatter about the glass's. Springs kept the hot anions from pairing. So fast a quench leaves more disorder than a real glass has, and the composition may really crystallise or unmix. VASP then calculated the cells in r²SCAN+rVV10 at one k-point, without spin. A cell counts as relaxed if no force is over 0.15 eV/Å. A learned potential proposes how the ions follow a strain or a field, and directions in which it slides are pinned. That can leave one cell's modulus a fifth too high. The moduli are Voigt's averages, an upper bound. Neighbours are counted within 1.32 times the cation's usual distance to its three nearest anions, and their means are over the cations. The mean bond length averages each kind of bond's median. The formation energy is from the elements' crystals and molecules, whose runs had their own cutoff and k-meshes, with no correction. The electrons' responses are plain r²SCAN's. The spectrum is of independent electrons on a finer mesh, with the empty bands raised by HSE06's shift. Tauc's line is fitted where α is 30,000 to 200,000 per cm, and no gap is given where it ends well below the cells' lowest transitions. The index is at 633 nm, from ε∞ in a finite field, with that spectrum's dispersion.", "check_against_measurements": {"summary": "Against measurements on dense films and bulk glasses of oxides and oxynitrides, this method's mean error, and its root-mean-square error in a change, were: density 1% low and 5% (45 cases); Young's modulus 18% low and 21% (29 cases); index 1% high and 3% (34 cases); dielectric constant κ 3% low and 37% (76 cases); Tauc gap 13% low and 23% (31 cases, and 1 with no value). Over amorphous materials of all sorts, they were 1% high and 2% for 50 bond lengths, and 1% high and 13% for 53 coordination numbers. No formation energy or thermal conductivity was compared.", "properties": {"density": {"bar": "met", "least_change_taken_as_resolved": "12%"}, "Young's modulus": {"bar": "missed, with an error in a change of 21% (23% among films), against a bar of 11% and 64% for predicting no change", "least_change_taken_as_resolved": "26%"}, "refractive index": {"bar": "missed, with an error in a change of 4.1% among films, against a bar of 3.5% and 19% for predicting no change", "least_change_taken_as_resolved": "7%"}, "dielectric constant κ": {"bar": "missed, with an error in a change of 37% (45% among films), against a bar of 15% and 90% for predicting no change", "least_change_taken_as_resolved": "57%"}, "mean bond length": {"bar": "missed, with an error in a change of 2.7% among films, against a bar of 2% and 22% for predicting no change", "least_change_taken_as_resolved": "4%"}, "mean coordination number": {"bar": "missed, with an error in a change of 13% (15% among films), against a bar of 10% and 69% for predicting no change", "least_change_taken_as_resolved": "17%"}}}, "atoms_in_the_cell": {"In": 34, "O": 59, "Si": 2, "Sn": 2}, "density_g_per_cm3": 6.548, "youngs_modulus_gpa": 110.832, "mean_coordination": 5.553, "mean_bond_length_angstrom": 2.133, "formation_energy_ev_per_atom": -1.855, "bulk_modulus_gpa": 112.747, "shear_modulus_gpa": 41.474, "failures": [], "structure_from_the_learned_potential": {"cubic_cell_side_angstrom": 10.938, "positions_angstrom": {"In": [[1.611, 9.107, 1.449], [0.269, 2.503, 5.233], [3.848, 6.377, 2.081], [0.48, 9.867, 6.901], [9.495, 1.877, 8.476], [9.806, 9.769, 10.237], [1.827, 0.065, 9.605], [8.312, 5.204, 5.599], [3.528, 5.177, 8.981], [4.721, 10.526, 0.4], [8.6, 3.331, 3.137], [6.78, 7.839, 0.048], [2.821, 7.082, 5.606], [3.655, 8.42, 8.787], [8.886, 7.338, 8.221], [1.455, 2.726, 8.481], [2.93, 3.102, 0.679], [6.862, 10.214, 8.532], [2.459, 1.052, 3.116], [9.422, 4.554, 10.449], [7.309, 6.362, 2.89], [1.08, 6.406, 10.422], [5.287, 2.971, 2.856], [4.767, 1.99, 8.637], [7.546, 9.099, 5.222], [0.517, 5.436, 7.19], [10.719, 7.171, 4.583], [3.733, 10.779, 6.424], [3.755, 3.482, 5.867], [6.902, 1.755, 6.023], [7.224, 10.747, 2.633], [10.497, 1.561, 0.956], [5.755, 6.886, 6.628], [7.414, 1.931, 0.088]], "O": [[7.219, 8.548, 7.159], [8.092, 0.76, 7.516], [5.765, 6.877, 1.571], [1.242, 5.7, 5.239], [10.436, 5.868, 9.01], [4.291, 5.548, 5.787], [4.087, 1.499, 1.739], [10.74, 3.343, 7.064], [6.91, 1.808, 2.114], [8.988, 0.756, 10.305], [4.965, 3.809, 9.923], [3.821, 4.335, 2.166], [9.498, 8.963, 4.545], [10.339, 8.939, 8.349], [9.777, 6.527, 6.409], [5.896, 0.866, 10.012], [10.761, 2.915, 9.884], [2.377, 4.31, 7.48], [10.748, 8.096, 0.199], [3.198, 1.799, 7.17], [4.228, 8.361, 6.668], [10.2, 1.984, 3.481], [6.559, 9.799, 0.995], [2.921, 1.833, 9.85], [10.481, 5.686, 0.938], [2.244, 6.895, 8.685], [5.818, 3.347, 7.39], [2.42, 7.211, 0.904], [9.001, 3.116, 1.067], [7.888, 0.194, 4.603], [5.546, 0.348, 7.215], [2.966, 9.608, 10.558], [1.037, 10.452, 2.984], [5.19, 6.321, 8.665], [2.244, 2.532, 4.61], [6.792, 4.389, 3.067], [3.495, 10.441, 4.45], [0.518, 10.686, 0.228], [7.945, 3.275, 9.408], [7.68, 5.927, 10.122], [7.458, 5.727, 7.413], [1.386, 2.176, 1.654], [5.418, 9.032, 9.656], [5.868, 9.414, 3.826], [9.225, 5.498, 3.712], [7.06, 6.959, 4.891], [9.265, 10.826, 2.009], [3.739, 7.722, 3.774], [2.122, 4.558, 10.357], [8.331, 3.163, 5.302], [2.45, 9.972, 7.855], [8.091, 8.77, 9.671], [0.17, 7.679, 2.62], [1.202, 8.398, 5.639], [3.728, 9.643, 2.085], [0.419, 0.797, 8.244], [0.013, 0.417, 5.541], [5.185, 2.29, 4.814], [8.524, 7.504, 1.603]], "Si": [[4.265, 9.278, 3.57], [10.108, 7.192, 1.444]], "Sn": [[10.122, 10.773, 3.817], [6.542, 4.689, 8.902]]}}, "structure_relaxed_by_dft": {"cubic_cell_side_angstrom": 10.925, "positions_angstrom": {"In": [[1.609, 9.099, 1.443], [0.266, 2.515, 5.209], [3.83, 6.358, 2.08], [0.47, 9.861, 6.883], [9.482, 1.878, 8.462], [9.781, 9.763, 10.253], [1.813, 0.054, 9.586], [8.316, 5.202, 5.609], [3.526, 5.176, 8.975], [4.709, 10.519, 0.395], [8.588, 3.338, 3.129], [6.756, 7.822, 0.042], [2.818, 7.074, 5.607], [3.639, 8.407, 8.776], [8.885, 7.344, 8.214], [1.452, 2.719, 8.464], [2.936, 3.096, 0.665], [6.858, 10.206, 8.53], [2.465, 1.052, 3.114], [9.409, 4.547, 10.442], [7.285, 6.357, 2.892], [1.071, 6.399, 10.41], [5.283, 2.954, 2.848], [4.758, 1.984, 8.625], [7.542, 9.09, 5.217], [0.522, 5.432, 7.188], [10.714, 7.157, 4.579], [3.731, 10.758, 6.42], [3.756, 3.48, 5.863], [6.898, 1.746, 6.013], [7.218, 10.723, 2.623], [10.492, 1.571, 0.963], [5.759, 6.889, 6.635], [7.398, 1.933, 0.091]], "O": [[7.221, 8.544, 7.158], [8.093, 0.746, 7.493], [5.741, 6.873, 1.571], [1.246, 5.682, 5.232], [10.412, 5.862, 9.005], [4.29, 5.546, 5.807], [4.092, 1.489, 1.722], [10.717, 3.352, 7.046], [6.908, 1.797, 2.118], [8.966, 0.759, 10.288], [4.96, 3.8, 9.924], [3.821, 4.318, 2.158], [9.5, 8.954, 4.56], [10.325, 8.947, 8.35], [9.776, 6.533, 6.409], [5.89, 0.867, 9.996], [10.756, 2.912, 9.876], [2.384, 4.302, 7.475], [10.728, 8.081, 0.197], [3.192, 1.795, 7.156], [4.227, 8.359, 6.66], [10.18, 1.978, 3.457], [6.544, 9.778, 0.987], [2.915, 1.819, 9.837], [10.466, 5.675, 0.945], [2.227, 6.88, 8.654], [5.813, 3.35, 7.383], [2.419, 7.202, 0.891], [8.986, 3.118, 1.064], [7.88, 0.197, 4.595], [5.544, 0.349, 7.205], [2.956, 9.589, 10.543], [1.044, 10.439, 2.98], [5.188, 6.322, 8.674], [2.248, 2.537, 4.605], [6.776, 4.381, 3.022], [3.505, 10.435, 4.441], [0.517, 10.681, 0.232], [7.937, 3.266, 9.385], [7.654, 5.901, 10.148], [7.462, 5.724, 7.424], [1.396, 2.181, 1.654], [5.404, 9.026, 9.637], [5.866, 9.386, 3.814], [9.215, 5.492, 3.71], [7.053, 6.948, 4.893], [9.257, 10.788, 1.991], [3.72, 7.707, 3.77], [2.118, 4.555, 10.345], [8.318, 3.161, 5.294], [2.436, 9.955, 7.839], [8.079, 8.753, 9.668], [0.174, 7.679, 2.62], [1.207, 8.394, 5.627], [3.719, 9.63, 2.077], [0.409, 0.8, 8.22], [0.035, 0.431, 5.518], [5.186, 2.288, 4.81], [8.506, 7.499, 1.611]], "Si": [[4.259, 9.258, 3.561], [10.09, 7.183, 1.451]], "Sn": [[10.117, 10.755, 3.803], [6.537, 4.684, 8.899]]}}, "run_times": ["melt and quench on the learned potential PET-MAD-S 1.6 (with VASP's single points, to correct its pressure), 6 runs (97 to 100 atoms): 2,424 to 5,713 s each on 16 vCPUs (AMD EPYC, Intel Xeon).", "r²SCAN+rVV10 relaxation in VASP, 6 runs (97 to 100 atoms): 533 to 2,156 s each on 16 vCPUs (AMD EPYC, Intel Xeon).", "r²SCAN response to a field in VASP, 4 runs (97 to 100 atoms): 2,749 to 4,772 s each on 16 vCPUs (AMD EPYC).", "r²SCAN+rVV10 force constants in VASP, 4 runs (97 to 100 atoms): 824 to 2,204 s each on 16 vCPUs (AMD EPYC, Intel Xeon).", "r²SCAN+rVV10 elastic constants in VASP, 6 runs (97 to 100 atoms): 1,359 to 3,117 s each on 16 vCPUs (AMD EPYC, Intel Xeon).", "HSE06 levels in VASP, 4 runs (97 to 100 atoms): 189 to 362 s each on 16 vCPUs (AMD EPYC, Intel Xeon).", "r²SCAN optical spectrum in VASP, 4 runs (97 to 100 atoms): 1,443 to 2,835 s each on 16 vCPUs (AMD EPYC, Intel Xeon)."]}